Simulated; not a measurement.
{"formula": "NaBi2Sb3O11", "space_group": "Pn-3", "property": "refractive index and optical absorption", "method": {"name": "r²SCAN by independent particles, moved to HSE06's gap, without excitons, local fields, phonons or spin–orbit coupling", "program": "dft", "known_error": "In our tests on 54 crystals with direct gaps over 1.2 eV, it missed the refractive index measured below the gap by 3% on average, while Abbe numbers were about a quarter too high, and absorption near the edge was often only half the measured."}, "notes": ["If p, d or f levels of Bi and Sb form a band edge, spin–orbit coupling mixes them, which can brighten a weak or forbidden transition, though not one that parity forbids."], "caution": "Some of these results are doubtful; see the notes after them.", "values": {"refractive_index_at_long_wavelengths": 2.06, "electronic_permittivity": 4.25, "refractive_index_at_589_nm": 2.11, "abbe_number": 30, "onset_of_direct_absorption_at_1_per_μm_eV": 4.48, "onset_above_band_gap_eV": 0.26, "onset_of_direct_absorption_at_10_per_μm_eV": 4.9, "direct_absorption_at_589_nm_per_μm": 0, "efficiency_of_an_ideal_solar_cell_0.5_μm_thick_by_direct_absorption_percent": 0.0}, "structure": {"origin_choice": 2, "cell": {"a": 9.526}, "sites": [["Na", "4b", 0, 0, 0], ["Bi", "8e", 0.3764, 0.3764, 0.3764], ["Sb", "12g", 0.0892, 0.75, 0.25], ["O", "8e", 0.1478, 0.1478, 0.1478], ["O", "12f", 0.6132, 0.25, 0.25], ["O", "24h", 0.04, 0.0898, 0.7505]], "relaxed_in": "r²SCAN", "starting_structure": "a measured one from the Crystallography Open Database"}, "ground_state": {"method": "r²SCAN", "program": "dft", "energy_above_hull_meV_per_atom": 0, "magnetic_order": "none"}, "notes_on_the_results": {"notes": ["Every transition is moved up by 0.90 eV, which makes the least direct gap 4.29 eV, as in HSE06. The band gap in HSE06 is 4.23 eV, and without phonons nothing is absorbed between the two.", "The transition across r²SCAN's least direct gap, at Γ, is forbidden or nearly so: its Kane energy 2|p|²/m is under 0.01 eV. The first transition at that point whose mean Kane energy is 1 eV or more lies 1.04 eV higher.", "Up to 11 eV, the mean ε₂, smoothed by 0.1 eV, has peaks of 3.0 at 5.5 eV and 5.7 at 7.5 eV.", "Spin–orbit coupling, which is left out, narrows the least direct gap by 0.15 eV, and may move the onsets by as much.", "The onsets share the error of HSE06's gap. In our tests on crystals other than halides to which it gave 4 to 6 eV, HSE06 missed 14 measured band gaps by 0.4 eV on average, nearly always too narrow, and 28 edges of absorption by as much, either way.", "The remaining notes are on the crystal's structure and ground state.", "Without spin–orbit coupling, a wide gap in r²SCAN of an oxide of Bi is typically within about 10% of the measured edge of absorption."]}, "run_times": {"this_property": ["HSE06 single point (68 atoms, 2×2×2 k-mesh): 32 s on 32 vCPUs (AMD EPYC).", "r²SCAN single point with independent-particle optics (68 atoms, 3×3×3 k-mesh, 490 bands, k·p interpolation between the k-points): 51 s on 16 vCPUs (AMD EPYC).", "r²SCAN single point with independent-particle optics (68 atoms, 3×3×3 k-mesh, 1 k-point for the optics, 102 empty bands): 34 s on 16 vCPUs (AMD EPYC).", "Together these used 40 vCPU-minutes."]}}